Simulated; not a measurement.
{"series": "On surfaces of HfO₂ that end in a halide, Hhfac hands one hfac to a metal atom, and leaves with one of the surface's halogen atoms", "what_changes": "the face or the site", "about": "These values are gathered from the members' own records, and the series may have further members that aren't given here. A pair of members is compared in the methods that have both. The methods disagree on it if two put it in opposite orders, each by more than any stated margin, and it's otherwise too close to tell if one is within that margin. Signs are counted likewise. A percentage is null where the mean size is within the margin. Agreement between methods doesn't show that they're right.", "quantities": [{"quantity": "the barrier from the lowest earlier minimum on the surface to the saddle, in eV", "methods_and_checks": ["A model of a step in thermal atomic layer etching. Materials and reagents are varied systematically, so this pair needn't be a known or workable etch. A star marks what is bound to the surface. Each gas is the one written molecule, though some would condense or form dimers, as those of Al and Ga do strongly. Plane-wave PAW DFT on slabs in the DFT code, with no zero-point terms. A learned potential proposed the structures, r²SCAN+rVV10 converged them, and any other method is a single point on those. This sort missed our check against the temperatures at which chlorosilanes begin to exchange Cl for F on fluoride powders, which tests only an order. Over 14 cases, the path's highest point over the free reagent in r²SCAN+rVV10 put 16 of 22 like pairs (73%) in the measured order, where the mark was 75% and chance gives 50%. No other reagent or sort of surface was tested. Si(CH₃)₄, which doesn't react, lay above SiCl₄ on 5 of the 5 fluorides that have both values, where the mark was 5 of 6. No single step's measured barrier was found. RPBE has no dispersion term, so can put a state that dispersion binds, as it does a large adsorbed molecule, far too high. The methods' agreement is therefore also counted without it. A search with twice the effort and another seed led DFT to a highest saddle or a product over 0.1 eV lower in 8 of 28 repeated cases (by up to 1.19 eV), and to another sort of outcome in 3. On bare oxides alone, it found a lower one in 4 of 7. "], "members": [{"member": "amorphous HfO₂ with 6.7 F per nm²", "note": "F* + Hhfac → hfac* + HF. hfac is hexafluoroacetylacetonate. H goes to a terminal F of the same Hf atom. No path was converged up to one of its minima, so a higher saddle may lie there. In r²SCAN+rVV10 another proposed path, which wasn't followed, has a saddle 0.3 eV lower. The whole face can rebuild to a lower form. Its starting surface lies 0.2 eV above its lowest form. Its own record lists a doubt. It counts from the gas bound at another site.", "r²SCAN+rVV10": 1.05, "HSE06-D3(BJ)": 1.08, "rev-vdW-DF2": 0.98, "RPBE": 0.48, "ωB97M-V": 1.12}, {"member": "chlorinated monoclinic HfO₂(-111), with 9.2 Cl per nm²", "note": "Cl* + Hhfac → hfac* + HCl. hfac is hexafluoroacetylacetonate. H goes to a terminal Cl that isn't bonded to that Hf atom. A learned potential found a lower route with no saddle. It's on the prepared surface, which can rebuild to a lower form. Its own record lists a doubt. Its saddle is very loose, or another motion's.", "r²SCAN+rVV10": 1.37, "HSE06-D3(BJ)": 1.42, "rev-vdW-DF2": 1.31, "RPBE": 1.81, "ωB97M-V": 1.43}, {"member": "fluorinated monoclinic HfO₂(-111), with 18.3 F per nm²", "note": "F* + Hhfac → hfac* + HF. hfac is hexafluoroacetylacetonate. H goes to a terminal F of the same Hf atom. It's on the prepared surface, which can rebuild to a lower form. Its own record lists a doubt. It counts from the gas bound at another site.", "r²SCAN+rVV10": 1.24, "HSE06-D3(BJ)": 1.23, "rev-vdW-DF2": 1.17, "RPBE": 1.29, "ωB97M-V": 1.18}], "agreement": {"margin": 0.03, "all methods but RPBE": {"on_each_member's_sign": {"agree": 3, "disagree": 0}, "on_each_pair's_order": {"agree": 3, "disagree": 0}}, "all methods": {"on_each_member's_sign": {"agree": 3, "disagree": 0}, "on_each_pair's_order": {"agree": 3, "disagree": 0}}, "HSE06-D3(BJ) against r²SCAN+rVV10": {"on_each_member's_sign": {"agree": 3, "disagree": 0}, "on_each_pair's_order": {"agree": 3, "disagree": 0}, "mean_difference": 0.0233, "mean_absolute_difference_as_percent_of_the_mean_size": 2.5, "mean_absolute_difference_in_changes_between_members_as_percent_of_their_mean_size": 18.7}, "rev-vdW-DF2 against r²SCAN+rVV10": {"on_each_member's_sign": {"agree": 3, "disagree": 0}, "on_each_pair's_order": {"agree": 3, "disagree": 0}, "mean_difference": -0.0667, "mean_absolute_difference_as_percent_of_the_mean_size": 5.5, "mean_absolute_difference_in_changes_between_members_as_percent_of_their_mean_size": 3.1}, "ωB97M-V against r²SCAN+rVV10": {"on_each_member's_sign": {"agree": 3, "disagree": 0}, "on_each_pair's_order": {"agree": 3, "disagree": 0}, "mean_difference": 0.0233, "mean_absolute_difference_as_percent_of_the_mean_size": 5.2, "mean_absolute_difference_in_changes_between_members_as_percent_of_their_mean_size": 40.6}, "RPBE against r²SCAN+rVV10": {"on_each_member's_sign": {"agree": 3, "disagree": 0}, "on_each_pair's_order": {"agree": 3, "disagree": 0}, "mean_difference": -0.0267, "mean_absolute_difference_as_percent_of_the_mean_size": 29.0, "mean_absolute_difference_in_changes_between_members_as_percent_of_their_mean_size": 315.6}}}, {"quantity": "the largest rise on the whole way from the reactants to the products, any desorption included, in eV", "methods_and_checks": ["A model of a step in thermal atomic layer etching. Materials and reagents are varied systematically, so this pair needn't be a known or workable etch. A star marks what is bound to the surface. Each gas is the one written molecule, though some would condense or form dimers, as those of Al and Ga do strongly. Plane-wave PAW DFT on slabs in the DFT code, with no zero-point terms. A learned potential proposed the structures, r²SCAN+rVV10 converged them, and any other method is a single point on those. This sort missed our check against the temperatures at which chlorosilanes begin to exchange Cl for F on fluoride powders, which tests only an order. Over 14 cases, the path's highest point over the free reagent in r²SCAN+rVV10 put 16 of 22 like pairs (73%) in the measured order, where the mark was 75% and chance gives 50%. No other reagent or sort of surface was tested. Si(CH₃)₄, which doesn't react, lay above SiCl₄ on 5 of the 5 fluorides that have both values, where the mark was 5 of 6. No single step's measured barrier was found. RPBE has no dispersion term, so can put a state that dispersion binds, as it does a large adsorbed molecule, far too high. The methods' agreement is therefore also counted without it. A search with twice the effort and another seed led DFT to a highest saddle or a product over 0.1 eV lower in 8 of 28 repeated cases (by up to 1.19 eV), and to another sort of outcome in 3. On bare oxides alone, it found a lower one in 4 of 7. "], "members": [{"member": "amorphous HfO₂ with 6.7 F per nm²", "note": "F* + Hhfac → hfac* + HF. hfac is hexafluoroacetylacetonate. H goes to a terminal F of the same Hf atom. No path was converged up to one of its minima, so a higher saddle may lie there. In r²SCAN+rVV10 another proposed path, which wasn't followed, has a saddle 0.3 eV lower. The whole face can rebuild to a lower form. Its rise runs up to a product that has a lower form."}, {"member": "chlorinated monoclinic HfO₂(-111), with 9.2 Cl per nm²", "note": "Cl* + Hhfac → hfac* + HCl. hfac is hexafluoroacetylacetonate. H goes to a terminal Cl that isn't bonded to that Hf atom. A learned potential found a lower route with no saddle. It's on the prepared surface, which can rebuild to a lower form. Its own record lists a doubt. Its saddle is very loose, or another motion's.", "r²SCAN+rVV10": 1.37, "HSE06-D3(BJ)": 1.42, "rev-vdW-DF2": 1.31, "RPBE": 2.12, "ωB97M-V": 1.43}, {"member": "fluorinated monoclinic HfO₂(-111), with 18.3 F per nm²", "note": "F* + Hhfac → hfac* + HF. hfac is hexafluoroacetylacetonate. H goes to a terminal F of the same Hf atom. A rearrangement probably hides the desorption's cost, so it may be far too low. It's on the prepared surface, which can rebuild to a lower form. Its own record lists a doubt. It counts from the gas bound at another site.", "r²SCAN+rVV10": 1.24, "HSE06-D3(BJ)": 1.23, "rev-vdW-DF2": 1.17, "RPBE": 2.02, "ωB97M-V": 1.18}], "agreement": {"margin": 0.03, "all methods but RPBE": {"on_each_member's_sign": {"agree": 2, "disagree": 0}, "on_each_pair's_order": {"agree": 1, "disagree": 0}}, "all methods": {"on_each_member's_sign": {"agree": 2, "disagree": 0}, "on_each_pair's_order": {"agree": 1, "disagree": 0}}, "HSE06-D3(BJ) against r²SCAN+rVV10": {"on_each_member's_sign": {"agree": 2, "disagree": 0}, "on_each_pair's_order": {"agree": 1, "disagree": 0}, "mean_difference": 0.02, "mean_absolute_difference_as_percent_of_the_mean_size": 2.3, "mean_absolute_difference_in_changes_between_members_as_percent_of_their_mean_size": 46.2}, "rev-vdW-DF2 against r²SCAN+rVV10": {"on_each_member's_sign": {"agree": 2, "disagree": 0}, "on_each_pair's_order": {"agree": 1, "disagree": 0}, "mean_difference": -0.065, "mean_absolute_difference_as_percent_of_the_mean_size": 5.0, "mean_absolute_difference_in_changes_between_members_as_percent_of_their_mean_size": 7.7}, "ωB97M-V against r²SCAN+rVV10": {"on_each_member's_sign": {"agree": 2, "disagree": 0}, "on_each_pair's_order": {"agree": 1, "disagree": 0}, "mean_difference": 0.0, "mean_absolute_difference_as_percent_of_the_mean_size": 4.6, "mean_absolute_difference_in_changes_between_members_as_percent_of_their_mean_size": 92.3}, "RPBE against r²SCAN+rVV10": {"on_each_member's_sign": {"agree": 2, "disagree": 0}, "on_each_pair's_order": {"agree": 1, "disagree": 0}, "mean_difference": 0.765, "mean_absolute_difference_as_percent_of_the_mean_size": 58.6, "mean_absolute_difference_in_changes_between_members_as_percent_of_their_mean_size": 23.1}}}, {"quantity": "the saddle's energy from the gas, in eV", "methods_and_checks": ["A model of a step in thermal atomic layer etching. Materials and reagents are varied systematically, so this pair needn't be a known or workable etch. A star marks what is bound to the surface. Each gas is the one written molecule, though some would condense or form dimers, as those of Al and Ga do strongly. Plane-wave PAW DFT on slabs in the DFT code, with no zero-point terms. A learned potential proposed the structures, r²SCAN+rVV10 converged them, and any other method is a single point on those. This sort missed our check against the temperatures at which chlorosilanes begin to exchange Cl for F on fluoride powders, which tests only an order. Over 14 cases, the path's highest point over the free reagent in r²SCAN+rVV10 put 16 of 22 like pairs (73%) in the measured order, where the mark was 75% and chance gives 50%. No other reagent or sort of surface was tested. Si(CH₃)₄, which doesn't react, lay above SiCl₄ on 5 of the 5 fluorides that have both values, where the mark was 5 of 6. No single step's measured barrier was found. RPBE has no dispersion term, so can put a state that dispersion binds, as it does a large adsorbed molecule, far too high. The methods' agreement is therefore also counted without it. A search with twice the effort and another seed led DFT to a highest saddle or a product over 0.1 eV lower in 8 of 28 repeated cases (by up to 1.19 eV), and to another sort of outcome in 3. On bare oxides alone, it found a lower one in 4 of 7. "], "members": [{"member": "amorphous HfO₂ with 6.7 F per nm²", "note": "F* + Hhfac → hfac* + HF. hfac is hexafluoroacetylacetonate. H goes to a terminal F of the same Hf atom. No path was converged up to one of its minima, so a higher saddle may lie there. In r²SCAN+rVV10 another proposed path, which wasn't followed, has a saddle 0.3 eV lower. The whole face can rebuild to a lower form. Its starting surface lies 0.2 eV above its lowest form. Its own record lists a doubt.", "r²SCAN+rVV10": -0.36, "HSE06-D3(BJ)": -0.18, "rev-vdW-DF2": -0.08, "RPBE": 0.83, "ωB97M-V": -0.34}, {"member": "chlorinated monoclinic HfO₂(-111), with 9.2 Cl per nm²", "note": "Cl* + Hhfac → hfac* + HCl. hfac is hexafluoroacetylacetonate. H goes to a terminal Cl that isn't bonded to that Hf atom. A learned potential found a lower route with no saddle. It's on the prepared surface, which can rebuild to a lower form. Its own record lists a doubt. Its saddle is very loose, or another motion's.", "r²SCAN+rVV10": 0.82, "HSE06-D3(BJ)": 0.89, "rev-vdW-DF2": 0.86, "RPBE": 2.12, "ωB97M-V": 0.84}, {"member": "fluorinated monoclinic HfO₂(-111), with 18.3 F per nm²", "note": "F* + Hhfac → hfac* + HF. hfac is hexafluoroacetylacetonate. H goes to a terminal F of the same Hf atom. It's on the prepared surface, which can rebuild to a lower form. Its own record lists a doubt.", "r²SCAN+rVV10": 0.33, "HSE06-D3(BJ)": 0.44, "rev-vdW-DF2": 0.61, "RPBE": 2.02, "ωB97M-V": 0.29}], "agreement": {"margin": 0.03, "all methods but RPBE": {"on_each_member's_sign": {"agree": 3, "disagree": 0}, "on_each_pair's_order": {"agree": 3, "disagree": 0}}, "all methods": {"on_each_member's_sign": {"agree": 2, "disagree": 1}, "on_each_pair's_order": {"agree": 3, "disagree": 0}}, "HSE06-D3(BJ) against r²SCAN+rVV10": {"on_each_member's_sign": {"agree": 3, "disagree": 0}, "on_each_pair's_order": {"agree": 3, "disagree": 0}, "mean_difference": 0.12, "mean_absolute_difference_as_percent_of_the_mean_size": 23.8, "mean_absolute_difference_in_changes_between_members_as_percent_of_their_mean_size": 9.3}, "rev-vdW-DF2 against r²SCAN+rVV10": {"on_each_member's_sign": {"agree": 3, "disagree": 0}, "on_each_pair's_order": {"agree": 3, "disagree": 0}, "mean_difference": 0.2, "mean_absolute_difference_as_percent_of_the_mean_size": 39.7, "mean_absolute_difference_in_changes_between_members_as_percent_of_their_mean_size": 20.3}, "ωB97M-V against r²SCAN+rVV10": {"on_each_member's_sign": {"agree": 3, "disagree": 0}, "on_each_pair's_order": {"agree": 3, "disagree": 0}, "mean_difference": 0.0, "mean_absolute_difference_as_percent_of_the_mean_size": 5.3, "mean_absolute_difference_in_changes_between_members_as_percent_of_their_mean_size": 5.1}, "RPBE against r²SCAN+rVV10": {"on_each_member's_sign": {"agree": 2, "disagree": 1}, "on_each_pair's_order": {"agree": 3, "disagree": 0}, "mean_difference": 1.39, "mean_absolute_difference_as_percent_of_the_mean_size": 276.8, "mean_absolute_difference_in_changes_between_members_as_percent_of_their_mean_size": 42.4}}}, {"quantity": "the adsorption energy, in eV", "methods_and_checks": ["A model of a step in thermal atomic layer etching. Materials and reagents are varied systematically, so this pair needn't be a known or workable etch. A star marks what is bound to the surface. Each gas is the one written molecule, though some would condense or form dimers, as those of Al and Ga do strongly. Plane-wave PAW DFT on slabs in the DFT code, with no zero-point terms. A learned potential proposed the structures, r²SCAN+rVV10 converged them, and any other method is a single point on those. This sort missed our check against the temperatures at which chlorosilanes begin to exchange Cl for F on fluoride powders, which tests only an order. Over 14 cases, the path's highest point over the free reagent in r²SCAN+rVV10 put 16 of 22 like pairs (73%) in the measured order, where the mark was 75% and chance gives 50%. No other reagent or sort of surface was tested. Si(CH₃)₄, which doesn't react, lay above SiCl₄ on 5 of the 5 fluorides that have both values, where the mark was 5 of 6. No single step's measured barrier was found. RPBE has no dispersion term, so can put a state that dispersion binds, as it does a large adsorbed molecule, far too high. The methods' agreement is therefore also counted without it. A search with twice the effort and another seed led DFT to a highest saddle or a product over 0.1 eV lower in 8 of 28 repeated cases (by up to 1.19 eV), and to another sort of outcome in 3. On bare oxides alone, it found a lower one in 4 of 7. "], "members": [{"member": "amorphous HfO₂ with 6.7 F per nm²", "note": "F* + Hhfac → hfac* + HF. hfac is hexafluoroacetylacetonate. The whole face can rebuild to a lower form. Its starting surface lies 0.2 eV above its lowest form. Its own record lists a doubt.", "r²SCAN+rVV10": -1.42, "HSE06-D3(BJ)": -1.26, "rev-vdW-DF2": -1.06, "RPBE": 0.34, "ωB97M-V": -1.46}, {"member": "chlorinated monoclinic HfO₂(-111), with 9.2 Cl per nm²", "note": "Cl* + Hhfac → hfac* + HCl. hfac is hexafluoroacetylacetonate. It's on the prepared surface, which can rebuild to a lower form. Its own record lists a doubt.", "r²SCAN+rVV10": -0.55, "HSE06-D3(BJ)": -0.53, "rev-vdW-DF2": -0.45, "RPBE": 0.31, "ωB97M-V": -0.59}, {"member": "fluorinated monoclinic HfO₂(-111), with 18.3 F per nm²", "note": "F* + Hhfac → hfac* + HF. hfac is hexafluoroacetylacetonate. It's on the prepared surface, which can rebuild to a lower form. Its own record lists a doubt.", "r²SCAN+rVV10": -0.92, "HSE06-D3(BJ)": -0.79, "rev-vdW-DF2": -0.56, "RPBE": 0.72, "ωB97M-V": -0.89}], "agreement": {"margin": 0.03, "all methods but RPBE": {"on_each_member's_sign": {"agree": 3, "disagree": 0}, "on_each_pair's_order": {"agree": 3, "disagree": 0}}, "all methods": {"on_each_member's_sign": {"agree": 0, "disagree": 3}, "on_each_pair's_order": {"agree": 1, "disagree": 1, "too_close_to_tell": 1}}, "HSE06-D3(BJ) against r²SCAN+rVV10": {"on_each_member's_sign": {"agree": 3, "disagree": 0}, "on_each_pair's_order": {"agree": 3, "disagree": 0}, "mean_difference": 0.103, "mean_absolute_difference_as_percent_of_the_mean_size": 10.7, "mean_absolute_difference_in_changes_between_members_as_percent_of_their_mean_size": 16.1}, "rev-vdW-DF2 against r²SCAN+rVV10": {"on_each_member's_sign": {"agree": 3, "disagree": 0}, "on_each_pair's_order": {"agree": 3, "disagree": 0}, "mean_difference": 0.273, "mean_absolute_difference_as_percent_of_the_mean_size": 28.4, "mean_absolute_difference_in_changes_between_members_as_percent_of_their_mean_size": 29.9}, "ωB97M-V against r²SCAN+rVV10": {"on_each_member's_sign": {"agree": 3, "disagree": 0}, "on_each_pair's_order": {"agree": 3, "disagree": 0}, "mean_difference": -0.0167, "mean_absolute_difference_as_percent_of_the_mean_size": 3.8, "mean_absolute_difference_in_changes_between_members_as_percent_of_their_mean_size": 8.0}, "RPBE against r²SCAN+rVV10": {"on_each_member's_sign": {"agree": 0, "disagree": 3}, "on_each_pair's_order": {"agree": 1, "disagree": 1, "too_close_to_tell": 1}, "mean_difference": 1.42, "mean_absolute_difference_as_percent_of_the_mean_size": 147.4, "mean_absolute_difference_in_changes_between_members_as_percent_of_their_mean_size": 103.4}}}, {"quantity": "the reaction energy, in eV", "methods_and_checks": ["A model of a step in thermal atomic layer etching. Materials and reagents are varied systematically, so this pair needn't be a known or workable etch. A star marks what is bound to the surface. Each gas is the one written molecule, though some would condense or form dimers, as those of Al and Ga do strongly. Plane-wave PAW DFT on slabs in the DFT code, with no zero-point terms. A learned potential proposed the structures, r²SCAN+rVV10 converged them, and any other method is a single point on those. This sort missed our check against the temperatures at which chlorosilanes begin to exchange Cl for F on fluoride powders, which tests only an order. Over 14 cases, the path's highest point over the free reagent in r²SCAN+rVV10 put 16 of 22 like pairs (73%) in the measured order, where the mark was 75% and chance gives 50%. No other reagent or sort of surface was tested. Si(CH₃)₄, which doesn't react, lay above SiCl₄ on 5 of the 5 fluorides that have both values, where the mark was 5 of 6. No single step's measured barrier was found. RPBE has no dispersion term, so can put a state that dispersion binds, as it does a large adsorbed molecule, far too high. The methods' agreement is therefore also counted without it. A search with twice the effort and another seed led DFT to a highest saddle or a product over 0.1 eV lower in 8 of 28 repeated cases (by up to 1.19 eV), and to another sort of outcome in 3. On bare oxides alone, it found a lower one in 4 of 7. "], "members": [{"member": "amorphous HfO₂ with 6.7 F per nm²", "note": "F* + Hhfac → hfac* + HF. hfac is hexafluoroacetylacetonate. The whole face can rebuild to a lower form. The surfaces before and after are each in the lowest form that was found with the ligand on that atom, and not the path's own. In that form, 1 of the surface's own O has changed site. That state's energy includes this, on which the methods can differ much. Any moves count from a rebuilt surface, 0.21 eV below the prepared one in r²SCAN+rVV10, in which the Hf atom has 5 F and 1 O as neighbours. An O and an F beside that atom have traded sites. r²SCAN+rVV10 chose those forms, and in rev-vdW-DF2 and RPBE the path's own product is lower. Its own record lists a doubt.", "r²SCAN+rVV10": -0.35, "rev-vdW-DF2": 0.02, "RPBE": 1.34, "HSE06-D3(BJ)": -0.19, "ωB97M-V": -0.5}, {"member": "chlorinated monoclinic HfO₂(-111), with 9.2 Cl per nm²", "note": "No reliable value was found."}, {"member": "fluorinated monoclinic HfO₂(-111), with 18.3 F per nm²", "note": "F* + Hhfac → hfac* + HF. hfac is hexafluoroacetylacetonate. It's on the prepared surface, which can rebuild to a lower form. Its own record lists a doubt.", "r²SCAN+rVV10": -0.2, "HSE06-D3(BJ)": -0.22, "rev-vdW-DF2": 0.06, "RPBE": 1.16, "ωB97M-V": -0.29}], "agreement": {"margin": 0.03, "all methods but RPBE": {"on_each_member's_sign": {"agree": 0, "disagree": 1, "too_close_to_tell": 1}, "on_each_pair's_order": {"agree": 0, "disagree": 0, "too_close_to_tell": 1}}, "all methods": {"on_each_member's_sign": {"agree": 0, "disagree": 2}, "on_each_pair's_order": {"agree": 0, "disagree": 1}}, "rev-vdW-DF2 against r²SCAN+rVV10": {"on_each_member's_sign": {"agree": 0, "disagree": 1, "too_close_to_tell": 1}, "on_each_pair's_order": {"agree": 1, "disagree": 0}, "mean_difference": 0.315, "mean_absolute_difference_as_percent_of_the_mean_size": 114.5, "mean_absolute_difference_in_changes_between_members_as_percent_of_their_mean_size": 73.3}, "HSE06-D3(BJ) against r²SCAN+rVV10": {"on_each_member's_sign": {"agree": 2, "disagree": 0}, "on_each_pair's_order": {"agree": 0, "disagree": 0, "too_close_to_tell": 1}, "mean_difference": 0.07, "mean_absolute_difference_as_percent_of_the_mean_size": 32.7, "mean_absolute_difference_in_changes_between_members_as_percent_of_their_mean_size": 120.0}, "ωB97M-V against r²SCAN+rVV10": {"on_each_member's_sign": {"agree": 2, "disagree": 0}, "on_each_pair's_order": {"agree": 1, "disagree": 0}, "mean_difference": -0.12, "mean_absolute_difference_as_percent_of_the_mean_size": 43.6, "mean_absolute_difference_in_changes_between_members_as_percent_of_their_mean_size": 40.0}, "RPBE against r²SCAN+rVV10": {"on_each_member's_sign": {"agree": 0, "disagree": 2}, "on_each_pair's_order": {"agree": 0, "disagree": 1}, "mean_difference": 1.52, "mean_absolute_difference_as_percent_of_the_mean_size": 554.5, "mean_absolute_difference_in_changes_between_members_as_percent_of_their_mean_size": 220.0}}}]}